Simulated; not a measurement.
{"formula": "Na4Pm3YS8", "space_group": "R-3m", "property": "effective masses", "method": {"name": "r²SCAN without spin–orbit coupling or phonons, as the bare bands' conductivity masses, averaged over each edge's carriers at 300 K", "program": "Our DFT code and BoltzTraP2 26.3.1", "known_error": "We have no test with 4f electrons in the core, and in our tests against HSE06 with spin–orbit coupling, r²SCAN's mean masses were 8% off for the electrons of 12 semiconductors and 13% off for the holes of nine, which were mostly too light."}, "notes": ["A carrier's mass is the harmonic mean over directions.", "The distance to the next band is the least at one k-point, among the states within 0.1 eV of the edge.", "Real 4f levels, which are left out, can lie within the gap, and then take the place of a band edge.", "Spin–orbit coupling splits a degenerate valence top, and can make the holes' density-of-states mass lighter.", "The calculated cell is nearly 4 copies of a smaller one. That folds the bands, so the next band can be the same one, brought from another wavevector.", "The remaining notes are on the crystal's structure and ground state.", "Pm is calculated as trivalent, with its 4f electrons held in the core, so their moment and levels are left out. Its PAW file is pslibrary's, regenerated with an added f projector that was set by agreement with VASP.", "The gap in r²SCAN is usually too narrow, but the 4f levels that are left out, above all Pr's and Tb's, can really lie inside a wide gap, and make the real one narrower still."], "values": {"electron_mass_mₑ": 0.64, "electron_masses_by_direction_mₑ": {"in the ab plane": 0.58, "along c": 0.8}, "electron_density_of_states_mass_mₑ": 0.84, "effective_density_of_conduction_states_at_300_K_per_cm3": 1.9e+19, "distance_to_the_next_conduction_band_eV": 0.03, "hole_mass_mₑ": 1.4, "hole_masses_by_direction_mₑ": {"in the ab plane": 1.5, "along c": 1.1}, "hole_density_of_states_mass_mₑ": 3.7, "effective_density_of_valence_states_at_300_K_per_cm3": 1.8e+20, "distance_to_the_next_valence_band_eV": 0.0}, "structure": {"cell": {"a": 8.127, "c": 19.91}, "sites": [["Na", "3a", 0, 0, 0], ["Na", "9e", 0.5, 0, 0], ["Pm", "9d", 0.5, 0, 0.5], ["Y", "3b", 0, 0, 0.5], ["S", "6c", 0, 0, 0.245], ["S", "18h", 0.1637, 0.8363, 0.5773]], "relaxed_in": "r²SCAN", "starting_structure": "a calculated one from the Alexandria database"}, "ground_state": {"method": "r²SCAN", "program": "our DFT code", "energy_above_hull_meV_per_atom": 3, "magnetic_order_without_4f_moments": "none"}, "notes_on_the_results": {"notes": ["Two bands meet at the valence top, to within 5 meV."]}, "run_times": {"this_property": ["Our DFT code, r²SCAN single point with band energies (16 atoms, 3×3×3 k-mesh, bands at 19 k-points): 15 s on 4 vCPUs (Intel Xeon).", "Our DFT code, r²SCAN single point with band energies, 5 runs (16 atoms, 3×3×3 k-mesh): from 13 s (bands at 125 k-points) to 26 s (bands at 320 k-points) on 16 vCPUs (Intel Xeon), summing to 95 s.", "BoltzTraP2, band interpolation and Boltzmann transport (16 atoms, 8 bands, 587 irreducible k-points): 13 s on 4 vCPUs (AMD EPYC).", "Together these used 27 vCPU-minutes."]}}